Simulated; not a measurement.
{"formula": "Li2FeSnO4", "space_group": "C2/c", "property": "electric field gradients and quadrupole couplings", "method": {"name": "r²SCAN+U (U = 2.5 eV on Fe)", "program": "dft", "known_error": "In our tests on 74 crystals, none a known magnet or with a U, 83 quadrupole couplings lay typically 10% from the measured ones, but small ones can be far off, and in four salts with nearly degenerate d orbitals Fe's Mössbauer splittings were mostly 1.6 to 3 times too large."}, "notes": ["The gradients are for atoms at rest. Vzz is the tensor's principal value of largest size. A coupling is the size of eQVzz/h, for the isotope's tabulated quadrupole moment Q (Stone, IAEA, INDC(NDS)-0833, 2021). A site's number counts its element's sites in the structure's order.", "Spin–orbit coupling is left out, which can move the gradients at and beside Sn. In our tests it moved some heavy elements' by next to nothing, and Bi's in Bi₂Se₃ by over half.", "The gradients are those of the magnetic state, whose order, uneven filling of the orbitals or slight distortion can give a site a gradient or an asymmetry that the structure's symmetry forbids. Where it makes a site's atoms differ, the largest is given. An NQR line leaves out the hyperfine field of that order, which would split it.", "The remaining notes are on the crystal's structure and ground state.", "In our tests on oxides, the gap in r²SCAN with a U missed measured ones by 0.5 eV on average, and was about as often too wide as too narrow.", "r²SCAN+U can choose the wrong magnetic order, or give one to a crystal that really has none."], "caution": "Some of these results are doubtful; see the notes after them.", "values": {"sites": {"Li1": {"Vzz_1e21_V_per_m2": 0.058, "asymmetry": 0.96, "Vzz_axis": "at 72° to its shortest bond (to O)", "isotope": "7Li", "quadrupole_coupling_size_MHz": 0.056, "highest_NQR_line_MHz": 0.032}, "Li2": {"Vzz_1e21_V_per_m2": -0.127, "asymmetry": 0.51, "Vzz_axis": "at 20° to its shortest bond (to O)", "isotope": "7Li", "quadrupole_coupling_size_MHz": 0.123, "highest_NQR_line_MHz": 0.064}, "Fe": {"Vzz_1e21_V_per_m2": 14.3, "asymmetry": 0.19}, "Sn": {"Vzz_1e21_V_per_m2": -9.51, "asymmetry": 0.56}, "O1": {"Vzz_1e21_V_per_m2": -4.42, "asymmetry": 0.69, "isotope": "17O", "quadrupole_coupling_size_MHz": 2.73, "highest_NQR_line_MHz": 0.761}, "O2": {"Vzz_1e21_V_per_m2": 5.13, "asymmetry": 0.15, "isotope": "17O", "quadrupole_coupling_size_MHz": 3.18, "highest_NQR_line_MHz": 0.949}}}, "structure": {"cell": {"a": 8.416, "b": 8.789, "c": 6.056, "beta": 133.19}, "sites": [["Li", "4a", 0, 0, 0], ["Li", "4c", 0.25, 0.25, 0], ["Fe", "4b", 0, 0.5, 0], ["Sn", "4d", 0.25, 0.25, 0.5], ["O", "8f", 0.0116, 0.2478, 0.0239], ["O", "8f", 0.2428, 0.4825, 0.498]], "relaxed_in": "r²SCAN+U (U = 2.5 eV on Fe)", "starting_structure": "a calculated one from the Materials Project"}, "ground_state": {"method": "r²SCAN+U", "program": "dft", "energy_above_hull_meV_per_atom": 35, "magnetic_order": "antiferromagnetic"}, "notes_on_the_results": {"notes": ["Where the asymmetry is near 1, Vzz's sign and axis say little.", "The remaining notes are on the crystal's structure and ground state.", "The lowest calculated mixture of competing phases rests on the fitted energy of Fe, with which that metal's compounds are usually off by 0.1 eV for each of its atoms, and seldom by over 0.3. Alloys and other metal-rich compounds of Fe are left out in r²SCAN+U, and one of them might lower the mixture.", "The electrons with a U may settle in several states, and this is the lowest that a search found in this cell."]}, "run_times": {"this_property": ["r²SCAN+U single point with electric field gradients (32 atoms, 108 k-points, spin-polarised): 53 s on 16 vCPUs (Intel Xeon)."]}}